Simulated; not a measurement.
{"formula": "Mo2N", "space_group": "Pmm2", "property": "electric field gradients and quadrupole couplings", "method": {"name": "r²SCAN", "program": "dft", "known_error": "In our tests on 74 crystals, 83 quadrupole couplings of various elements lay typically 10% from the measured ones, and within 25% four times in five, though small ones can be far off."}, "notes": ["The gradients are for atoms at rest. Vzz is the tensor's principal value of largest size. A coupling is the size of eQVzz/h, for the isotope's tabulated quadrupole moment Q (Stone, IAEA, INDC(NDS)-0833, 2021). A site's number counts its element's sites in the structure's order."], "caution": "Some of these results are doubtful; see the notes after them.", "values": {"sites": {"Mo1": {"Vzz_1e21_V_per_m2": 3.41, "asymmetry": 0.47, "isotope": "95Mo", "quadrupole_coupling_size_MHz": 1.81, "highest_NQR_line_MHz": 0.523}, "Mo2": {"Vzz_1e21_V_per_m2": -2.73, "asymmetry": 0.55, "isotope": "95Mo", "quadrupole_coupling_size_MHz": 1.45, "highest_NQR_line_MHz": 0.414}, "Mo3": {"Vzz_1e21_V_per_m2": 3.16, "asymmetry": 0.79, "isotope": "95Mo", "quadrupole_coupling_size_MHz": 1.68, "highest_NQR_line_MHz": 0.46}, "Mo4": {"Vzz_1e21_V_per_m2": -4.12, "asymmetry": 0.97, "isotope": "95Mo", "quadrupole_coupling_size_MHz": 2.19, "highest_NQR_line_MHz": 0.582}, "Mo5": {"Vzz_1e21_V_per_m2": 2.41, "asymmetry": 0.77, "isotope": "95Mo", "quadrupole_coupling_size_MHz": 1.28, "highest_NQR_line_MHz": 0.353}, "Mo6": {"Vzz_1e21_V_per_m2": -3.98, "asymmetry": 0.99, "isotope": "95Mo", "quadrupole_coupling_size_MHz": 2.12, "highest_NQR_line_MHz": 0.561}, "Mo7": {"Vzz_1e21_V_per_m2": 3.56, "asymmetry": 0.18, "isotope": "95Mo", "quadrupole_coupling_size_MHz": 1.89, "highest_NQR_line_MHz": 0.564}, "Mo8": {"Vzz_1e21_V_per_m2": 4.7, "asymmetry": 0.43, "isotope": "95Mo", "quadrupole_coupling_size_MHz": 2.5, "highest_NQR_line_MHz": 0.725}, "N1": {"Vzz_1e21_V_per_m2": -1.39, "asymmetry": 0.36, "Vzz_axis": "along b (towards a neighbouring Mo)", "isotope": "14N", "quadrupole_coupling_size_MHz": 0.689, "highest_NQR_line_MHz": 0.579}, "N2": {"Vzz_1e21_V_per_m2": 0.8, "asymmetry": 0.77, "Vzz_axis": "along a", "isotope": "14N", "quadrupole_coupling_size_MHz": 0.395, "highest_NQR_line_MHz": 0.373}, "N3": {"Vzz_1e21_V_per_m2": -1.56, "asymmetry": 0.06, "Vzz_axis": "along b (towards a neighbouring Mo)", "isotope": "14N", "quadrupole_coupling_size_MHz": 0.773, "highest_NQR_line_MHz": 0.592}, "N4": {"Vzz_1e21_V_per_m2": -0.78, "asymmetry": 0.25, "Vzz_axis": "along a", "isotope": "14N", "quadrupole_coupling_size_MHz": 0.387, "highest_NQR_line_MHz": 0.314}, "N5": {"Vzz_1e21_V_per_m2": -1.33, "asymmetry": 0.29, "Vzz_axis": "towards a neighbouring Mo", "isotope": "14N", "quadrupole_coupling_size_MHz": 0.659, "highest_NQR_line_MHz": 0.543}}}, "structure": {"cell": {"a": 5.78, "b": 8.379, "c": 5.933}, "sites": [["Mo", "2e", 0.2501, 0, 0], ["Mo", "2e", 0.2824, 0, 0.4957], ["Mo", "2f", 0.2478, 0.5, 0.5422], ["Mo", "2f", 0.2504, 0.5, 0.9948], ["Mo", "2g", 0, 0.2512, 0.2156], ["Mo", "2g", 0, 0.2557, 0.7661], ["Mo", "2h", 0.5, 0.2428, 0.2228], ["Mo", "2h", 0.5, 0.2485, 0.7617], ["N", "1a", 0, 0, 0.2529], ["N", "1a", 0, 0, 0.743], ["N", "1b", 0, 0.5, 0.2541], ["N", "1d", 0.5, 0.5, 0.2581], ["N", "4i", 0.2519, 0.2518, 0.4967]], "relaxed_in": "r²SCAN", "starting_structure": "a calculated one from the Open Quantum Materials Database"}, "ground_state": {"method": "r²SCAN", "program": "dft", "energy_above_hull_meV_per_atom": 38, "magnetic_order": "none"}, "notes_on_the_results": {"notes": ["At N2, a coarser mesh of k-points changes the gradient by 6%.", "By Löwdin's projections, N1's p orbital along the axis of Vzz holds 1.41 electrons, and the two across it 1.36 each on average; N3's p orbital along the axis of Vzz holds 1.41 electrons, and the two across it 1.36 each on average; N5's p orbital along the axis of Vzz holds 1.41 electrons, and the two across it 1.37 each on average. These counts move charge from anions to cations, so they compare only between sites with like neighbours, and to about 0.03 electron. In our tests an imbalance of under 0.2 electron followed the gradient poorly.", "At Mo1, Mo2, Mo3, Mo4, Mo5, Mo6, Mo7 and Mo8, a coarser mesh of k-points may change the gradient by up to a quarter, or by 0.04 × 10²¹ V/m² where it is small.", "Where the asymmetry is near 1, Vzz's sign and axis say little.", "The remaining notes are on the crystal's structure and ground state.", "Another structure of this formula, one built by analogy with a form of Tc₂N, in space group P6_3/mmc, lies 19 meV per atom below the crystal."]}, "run_times": {"this_property": ["r²SCAN single point with electric field gradients, 2 runs (24 atoms): 18 s (288 k-points) and 26 s (640 k-points) on 16 vCPUs (AMD EPYC).", "r²SCAN single point (24 atoms, 288 k-points): 24 s on 16 vCPUs (AMD EPYC).", "Together these used 18 vCPU-minutes."]}}